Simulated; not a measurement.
{"step": "cyclo[CH2CH2CH2CH2CH2CH2CHCH]* → cyclo[CH2CH2CH2CHCH2CH2CHCH]* + H*", "face": "Rh(111)", "about": "Part of a network of reactions for the thermal atomic layer deposition of Rh on itself. The slab was cut from the crystal at rev-vdW-DF2's lattice (a = 3.811 Å), and is 6.6 Å thick, with its lowest 50% of atoms held. In rev-vdW-DF2's tests of this slab with Cl, CO and an adatom, a finer k-mesh than the energies' moved an energy of adsorption by up to 0.01 eV (0.6%), a wider cell (where the site was the same) by 0.04 eV (2.1%), and more held layers by 0.06 eV (3.0%), where the percentages are of those energies' mean size. The clean slab has no moment in rev-vdW-DF2, but r²SCAN+rVV10 has a magnetic state that is 3 meV an atom lower, which isn't used.", "method": "Plane-wave PAW DFT in our DFT code. rev-vdW-DF2 made the structures and vibrations, from starts that learned potentials proposed, and r²SCAN+rVV10, optB88-vdW and RPBE are single points on those structures. optB88-vdW is close kin to rev-vdW-DF2, so their agreement shows little, and RPBE has no dispersion, so it binds large fragments too weakly. A star marks what is adsorbed. Each fragment is alone in its cell on a clean face, where a film that grows is crowded and rough. Energies are electronic, with no zero-point energy unless they say so. The slab is Rh64, with its lowest 32 atoms held, in a cell of 1.01 nm² by 25 Å, with a dipole correction. Its k-mesh is 2×2 shifted for structures and 3×3 shifted for energies, which are extrapolated from a Gaussian smearing of 0.2 eV. Each energy had a search for lower electronic states. rev-vdW-DF2's also tested for a magnet, and the other methods have spin only where it found one. Wavenumbers are with the slab held still, so by the reduced mass the stretch of a bond to one of its atoms is too low, by up to about half where that atom is much the lighter. Reactants and products are each at their lowest found, and apart, from runs that aren't among those timed here. Free molecules and solids were relaxed in rev-vdW-DF2 too, in cells and meshes of their own, and each method has one cutoff for them and the slab. Atoms count as bonded within 1.22 times the sum of their covalent radii plus 0.1 Å, and hollows of different stacking aren't told apart.", "search": "The learned potential PET-MAD began 18 scans and 40 guesses with the bonds half made, and refined the lowest, which it also tried at 24 other places. Another learned potential climbed from 32 copies of the lowest tops. DFT tried 3 of the lowest paths, and a lower one may exist. Moves between sites and conformers are taken to be faster than the step. One calculator jumped between all these structures, which is the likely cause of any warning on its trajectory's energy.", "known_errors": ["Against 15 barriers of small molecules on Ru, Rh, Ir and NiAl, derived from measurements (three are those of functionals that match molecular beams, one of them RPBE), the mean absolute error was 0.41 eV (46% of the mean size) in rev-vdW-DF2, 0.50 (55%) in r²SCAN+rVV10, 0.35 (39%) in optB88-vdW and 0.16 (18%) in RPBE. On average rev-vdW-DF2 put the 7 from the gas 0.56 eV (77%) too low, the 5 splittings on the surface 0.29 eV (31%) too low and the 3 recombinations 0.28 eV (22%) too high. In rev-vdW-DF2, 29 differences between them of over 0.2 eV (0.87 on average) were 58% off, and 86% had the right sign. So rev-vdW-DF2 missed our pass mark (0.2 eV and 25%, with differences under 50% off and 85% right in sign). RPBE met it. Trends between faces are barely tested. No measured case had a halogen, a precursor or a large ligand, or was on Mo or a silicide.", "A random 162 steps were searched again on PET-MAD alone, about three times as hard and from another seed. In rev-vdW-DF2 its top was over 0.1 eV lower (about 14% of a typical barrier) in 24, and that much higher in 11. Only 10 of the lower ones were converged saddles that lead to the products, and those were at most 0.5 eV lower.", "As a test of the program alone, VASP made r²SCAN+rVV10 single points on the same structures for 1099 steps of smaller fragments without spin. Its barriers differed from our DFT code's by a mean 0.004 eV (0.6% of their mean size), and by at most 0.03."], "outcome": "The top is a saddle that was converged on DFT's forces, with a negative curvature along its mode. DFT relaxations from its two sides gave the structures before and after it. Those could stop at 0.05 eV/Å, so either may be a shelf and no true minimum.", "top_above_the_reactants_eV": {"rev-vdW-DF2": 0.84, "r²SCAN+rVV10": 0.8, "optB88-vdW": 0.95, "RPBE": 1.46, "range": "0.66 eV, 65% of their mean size (0.15 eV without RPBE)"}, "top_above_the_free_molecule_eV": {"rev-vdW-DF2": -0.85, "r²SCAN+rVV10": -1.25, "optB88-vdW": -0.77, "RPBE": 1.19, "range": "2.44 eV, 240% of their mean size (0.48 eV without RPBE)", "signs": "differ, but only by RPBE's"}, "reaction_energy_eV": {"rev-vdW-DF2": 0.22, "r²SCAN+rVV10": 0.12, "optB88-vdW": 0.36, "RPBE": 1.04, "range": "0.92 eV, 211% of their mean size (0.24 eV without RPBE)", "signs": "agree"}, "rates": {"about": "By transition-state theory, at kT/h over the highest in free energy of the top and the two sides, with no tunnelling, diffusion or count of equivalent paths. Where two fragments meet, a constant is per site, and is to be multiplied by both coverages. The adsorbate's atoms vibrate harmonically on a rigid slab, with imaginary modes and those under 50 cm⁻¹ raised to that, which understates the entropy of what is loosely bound.", "°C": [200, 300, 400], "forward": {"rev-vdW-DF2_zero_point_change_to_the_top_eV": -0.22, "rev-vdW-DF2_prefactor_over_the_top_at_300_°C_per_s": "1.2e+12", "log10_rate_constant_per_s": {"rev-vdW-DF2": [5.4, 6.6, 7.5], "r²SCAN+rVV10": [5.8, 6.9, 7.7], "optB88-vdW": [4.2, 5.6, 6.7], "RPBE": [-1.2, 1.2, 2.8], "range": [7.0, 5.7, 4.9], "range_without_RPBE": [1.6, 1.3, 1.0]}}, "backward": {"rev-vdW-DF2_zero_point_change_to_the_top_eV": 0.04, "rev-vdW-DF2_prefactor_over_the_top_at_300_°C_per_s": "2.2e+13", "log10_rate_constant_per_s": {"rev-vdW-DF2": [6.2, 7.5, 8.4], "r²SCAN+rVV10": [5.5, 6.9, 7.9], "optB88-vdW": [6.5, 7.7, 8.6], "RPBE": [8.4, 9.3, 9.9], "range": [2.9, 2.4, 2.0], "range_without_RPBE": [1.0, 0.8, 0.7]}}, "from_the_gas": {"about": "Of an ideal gas that is trapped at every collision, and then either leaves or takes this step, on 15 sites a nm².", "collisions_per_site_and_s_at_10_Pa": [7700.0, 7000.0, 6400.0], "log10_chance_per_collision": {"rev-vdW-DF2": [0.0, 0.0, 0.0], "r²SCAN+rVV10": [0.0, 0.0, 0.0], "optB88-vdW": [0.0, 0.0, 0.0], "RPBE": [-16.6, -14.6, -13.2], "range": [16.6, 14.6, 13.2], "range_without_RPBE": [0.0, 0.0, 0.0]}}}, "in_rev-vdW-DF2": {"apart": {"cyclo[CH2CH2CH2CH2CH2CH2CHCH]*": "C to 1 Rh (×2)", "cyclo[CH2CH2CH2CHCH2CH2CHCH]*": "C to 1 Rh (×3); H to 1 Rh", "H*": "H to 3 Rh"}, "along_the_path": {"before": {"eV_against_the_top_on_the_structures_mesh": -0.47, "parting_C14–H16_Å": 1.13, "bonded": "C to 1 Rh (×2); H to 1 Rh"}, "top": {"eV_against_the_top_on_the_structures_mesh": 0.0, "parting_C14–H16_Å": 1.59, "bonded": "C to 1 Rh (×3); H to 2 Rh"}, "after": {"eV_against_the_top_on_the_structures_mesh": -0.24, "parting_C14–H16_Å": 2.33, "bonded": "C to 1 Rh (×3); H to 3 Rh"}}, "at_the_top": {"bonds_to_the_slab_Å": {"C1–Rh(s)": [2.2], "C3–Rh(s)": [2.18], "C14–Rh(s)": [2.26], "H16–Rh(s)": [1.68, 1.85]}, "own_bonds_Å": {"C1–C3": 1.43, "C3–C5": 1.52, "C5–C8": 1.53, "C8–C11": 1.53, "C11–C14": 1.53, "C14–C17": 1.52, "C1–C20": 1.52, "C17–C20": 1.53}, "bader_charge_e": -0.04, "bader_charges_e": {"C1": -0.09, "C3": -0.09, "C5": 0.04, "C8": 0.04, "C11": 0.04, "C14": -0.12, "C17": 0.04, "C20": 0.05}, "work_function_eV": {"clean": 5.43, "with_it": 4.14}, "d_band_centre_of_the_bonded_atoms_when_clean_eV": -1.77, "largest_move_of_a_slab_atom_Å": 0.39, "wavenumbers_cm-1": "627i 58 67 95 155 182 197 242 276 311 327 375 395 470 507 563 584 640 705 772 787 805 823 834 860 939 946 968 1000 1013 1041 1095 1108 1125 1160 1183 1200 1238 1243 1265 1276 1307 1313 1330 1340 1352 1369 1389 1399 1404 1414 1430 1591 2633 2724 2862 2874 2875 2881 2892 2900 2910 2936 2941 2951 2964", "structure_Å": "C1 0.00 0.00 2.37; H2 0.87 0.67 2.23; C3 0.32 -1.39 2.36; H4 1.40 -1.61 2.23; C5 -0.34 -2.42 3.25; H6 0.27 -3.34 3.18; H7 -0.23 -2.06 4.30; C8 -1.79 -2.86 3.05; H9 -1.88 -3.32 2.02; H10 -1.96 -3.73 3.71; C11 -2.97 -1.91 3.25; H12 -3.88 -2.52 3.12; H13 -2.97 -1.57 4.31; C14 -3.13 -0.66 2.37; H15 -4.21 -0.47 2.25; H16 -2.00 -0.98 1.31; C17 -2.50 0.62 2.89; H18 -3.10 0.97 3.76; H19 -2.63 1.43 2.13; C20 -1.04 0.58 3.32; H21 -0.96 0.01 4.26; H22 -0.74 1.61 3.56; Rh(s) -0.40 -0.83 0.38; Rh(s) -3.19 -0.84 0.12"}}, "notes": ["No barrier was sought between the gas and its adsorbed state."], "run_times": ["a search for a fragment's poses with the learned potential PET-MAD (86 atoms): 786 s on 16 vCPUs (AMD EPYC).", "a search for a step's saddles with the learned potential PET-MAD (86 atoms): 1,556 s on 16 vCPUs (AMD EPYC).", "rev-vdW-DF2 search for a saddle and its ends in our DFT code, with the learned potential PET-MAD choosing the steps (86 atoms): 907 s on 16 vCPUs (AMD EPYC).", "rev-vdW-DF2 relaxation of a slab in our DFT code (64 atoms): 27 s on 16 vCPUs (AMD EPYC).", "rev-vdW-DF2 single point on a slab in our DFT code, with a search for lower electronic states, 3 runs (64 to 86 atoms): 18 to 531 s each on 16 vCPUs (AMD EPYC).", "r²SCAN+rVV10 single point on a slab in our DFT code, with a search for lower electronic states, 2 runs (64 to 86 atoms): 101 to 224 s each on 16 vCPUs (AMD EPYC).", "optB88-vdW single point on a slab in our DFT code, with a search for lower electronic states, 2 runs (64 to 86 atoms): 40 to 94 s each on 16 vCPUs (AMD EPYC).", "RPBE single point on a slab in our DFT code, with a search for lower electronic states, 2 runs (64 to 86 atoms): 29 to 66 s each on 16 vCPUs (AMD EPYC).", "searches for saddles and their ends with a learned potential, and not DFT (86 atoms): 20 s on one shared H100.", "rev-vdW-DF2 force constants of an adsorbate by finite differences in our DFT code, 4 runs (86 atoms): 603 to 831 s each on 16 vCPUs (AMD EPYC)."]}